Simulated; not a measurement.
{"material": "amorphous SiO₂/largely crystalline HfO₂ with an oxide layer of Tm, at 3.6×10¹⁴ cations/cm²", "family": "thinner and thicker dipole layers between amorphous silica and largely crystalline hafnia", "design": {"dopant": "Tm", "codopant": null, "share": 50, "cations": 4}, "added_cations_1e14_per_cm2": {"Tm": 3.63}, "method": "Learned potentials made this structure. NEP89 quenched the two films, and PET-MAD relaxed them, and then, with every mass set to 25 u, melted the middle of the stack at 5000 K, held it at 3200 K for 4.5 ps, cooled it to 1400 K in 9 ps and then to 100 K, and relaxed it. r²SCAN in our DFT code at 500 eV (PAW, Γ point, dipole correction) then relaxed it for up to 12 steps, towards 0.12 eV/Å. Atoms tagged 0 stayed where the potentials put them, and those tagged 2 moved as one body. The undoped stacks' and crystalline oxides' values were calculated beforehand in our DFT code, with the same PAW files. A threshold shift is the vacuum step of a blank, which is the same stack with a layer of HfO₂, less this stack's. The learned potential is poor for open 4f shells, so it melted Lu in place of Tm, and only the DFT relaxation tells the two apart. There Tm is trivalent, with its 4f electrons held in the core, so their levels are left out of the gap. The blank's layer has as many cations as this one. What HSE06 adds to the blank is taken from a blank with eight. No cell was tested for whether bonds still join the silica to the hafnia.", "check_against_measurements": "At this dose the method failed its check. With La, Al and Y, mean shifts from the blank were 0.165 V off, where predicting no shift gives 0.166, though the three came out in the measured order. From the stack with no layer, which wasn't the check's zero, they were 0.05 V off. The measured values were interpolated or scaled from other doses, and the other elements and quantities are unchecked at this one. No measured shift was compared for Tm.", "limits": "There is no silicon channel, gate metal or fixed charge, and the layer was put at the interface by hand. The potentials have no explicit long-range electrostatics. PET-MAD's energies favour large dipoles more than r²SCAN's do, so it probably exaggerates differences between layers. The slab's free faces can set its gap. The melt's height is fixed by an assumed volume for each oxide, which the added thickness mostly repeats.", "note": "This is one small glass. Its step scatters from glass to glass by 0.6 to 1.2 V, depending on the layer, so only the mean of many is a prediction. A state's shares are as our DFT code divides it among the atoms, and another division would give other shares.", "caution": "Some of these results are doubtful; see the notes after them.", "zero_of_the_shifts": "The blank only adds HfO₂ to HfO₂, which should shift nothing, yet its vacuum step lies 0.21 ± 0.05 V from that of the stack with no layer, for an unknown cause. So the zero of these shifts is unsure by about that much, and those from the blank were mostly more negative than the measured ones. This layer's mean shift is negative from the blank and positive from the stack with no layer, so the calculation doesn't show which way it moves a threshold.", "threshold_shift_of_all_cells_V": {"mean": -0.012, "standard_error": 0.068, "cells": 128, "mean_from_the_stack_with_no_layer": 0.201}, "r2SCAN": {"vacuum_step_hafnia_less_silica_eV": -1.409, "slab_gap_eV": 4.248, "highest_filled_state_shares": {"O": 0.95, "Si": 0.01, "Hf": 0.03, "Tm": 0.01}, "lowest_empty_state_shares": {"O": 0.44, "Si": 0.03, "Hf": 0.53, "Tm": 0.01}, "threshold_shift_V": 0.22, "largest_force_left_eV_per_angstrom": 0.078, "dopants": {"Tm": {"effective_coordination_number": 5.26, "oxygen_bond_angstrom": 2.236, "share_of_its_oxygens_on_Si": 0.35, "share_of_its_oxygens_on_Hf": 0.76}}, "Si_O_Si_bridges": 44, "oxygens_on_one_Si": 8, "O_O_bonds": 0}, "structure_from_the_learned_potentials": {"cell_angstrom": [10.5, 10.5, 28.0], "elements": "O O Si O O O O O O O Si O O O Si Si O O Si Si O O Si Si O O Si O Si Si O Si Si Si Si Si O Si Si O Si O Si O O O O O Si O O O O O O Si O O O O O O O Si O O Si O O O O O O Hf Hf Hf O O O Hf O O O O O Hf O O O Hf Hf Hf O O O Hf O O O O O Hf O O O O O O O Hf O O O O Hf O Hf O O Hf Hf O O O Hf O O O O O Hf O Hf Hf Hf Hf O Hf O O O Hf O Hf O O O Tm Tm O Tm Tm O O", "tags": "1010001011010010111101101000001110001111111110101111000010000010000101112211222121112211111212222121121221212212111112122111222222211112111222211111111111", "positions_angstrom": [[8.419, 8.974, 10.01], [10.096, 2.97, 6.156], [1.052, 8.541, 10.655], [10.276, 7.886, 8.279], [8.275, 9.634, 7.635], [0.673, 5.413, 7.397], [8.5, 5.115, 10.365], [6.567, 9.819, 5.491], [1.134, 7.009, 9.947], [10.091, 9.162, 17.083], [7.968, 6.648, 6.505], [6.741, 3.92, 14.181], [10.433, 0.871, 7.7], [6.603, 4.826, 8.497], [6.443, 7.346, 11.988], [10.237, 1.318, 6.145], [4.7, 2.903, 13.177], [9.74, 2.471, 13.225], [8.765, 1.847, 12.162], [2.133, 4.88, 11.12], [8.426, 7.992, 5.649], [3.333, 1.952, 11.262], [6.184, 3.412, 12.713], [3.906, 7.888, 8.055], [3.091, 6.191, 11.348], [9.047, 0.356, 5.521], [1.273, 0.52, 8.531], [5.052, 3.951, 6.675], [8.095, 9.594, 6.023], [8.754, 8.41, 8.587], [6.226, 4.112, 11.231], [3.647, 7.716, 11.147], [3.131, 2.575, 9.782], [2.573, 0.771, 5.991], [4.541, 2.48, 7.126], [5.128, 10.182, 6.156], [2.388, 8.657, 11.56], [3.116, 2.607, 12.77], [8.796, 9.212, 11.551], [7.563, 8.495, 12.3], [6.901, 5.149, 10.1], [4.936, 7.961, 12.102], [5.38, 8.718, 15.503], [2.866, 4.165, 9.861], [2.353, 4.047, 12.503], [2.347, 10.496, 7.427], [7.151, 2.038, 12.624], [4.578, 6.407, 7.906], [9.644, 3.985, 10.156], [0.524, 4.6, 10.775], [6.446, 6.654, 10.5], [9.079, 2.596, 10.762], [7.896, 7.128, 8.074], [5.435, 1.147, 6.838], [3.135, 2.264, 6.33], [9.962, 4.317, 7.118], [8.889, 0.251, 11.96], [4.354, 2.448, 8.732], [2.32, 7.533, 7.816], [6.473, 6.124, 6.148], [8.878, 5.3, 6.395], [1.109, 0.936, 5.31], [4.049, 8.228, 9.635], [0.96, 6.769, 8.291], [9.624, 3.639, 8.565], [4.681, 8.892, 7.041], [5.628, 5.337, 7.298], [1.793, 1.872, 9.206], [3.78, 10.468, 5.232], [10.283, 8.559, 11.675], [2.298, 1.816, 13.888], [1.02, 9.843, 9.647], [5.864, 5.714, 20.758], [7.119, 2.212, 22.339], [8.675, 3.935, 17.437], [8.868, 0.464, 17.283], [8.587, 5.716, 20.944], [5.865, 2.212, 20.757], [5.827, 0.463, 22.714], [0.327, 5.608, 15.539], [5.825, 7.468, 22.713], [4.784, 0.479, 18.965], [6.534, 7.599, 15.329], [1.515, 4.023, 15.545], [0.572, 3.964, 22.705], [9.703, 7.464, 21.232], [9.929, 5.691, 17.336], [7.641, 9.326, 17.12], [7.519, 2.262, 17.003], [6.318, 9.269, 18.734], [0.838, 9.094, 18.652], [7.121, 9.21, 22.339], [7.223, 3.997, 18.862], [3.339, 2.215, 20.953], [5.867, 9.209, 20.756], [9.702, 3.964, 21.231], [0.573, 0.463, 22.706], [10.11, 2.307, 17.104], [8.589, 9.213, 20.945], [4.713, 3.885, 19.046], [9.226, 4.308, 15.353], [4.451, 7.467, 21.243], [2.442, 9.433, 17.555], [8.268, 7.462, 22.762], [3.014, 3.964, 22.765], [7.25, 7.388, 18.695], [5.826, 3.966, 22.714], [2.332, 1.819, 17.419], [8.266, 3.964, 22.758], [1.864, 9.213, 22.339], [1.982, 4.147, 18.602], [0.572, 7.464, 22.706], [5.592, 10.296, 15.092], [3.876, 8.11, 15.372], [5.939, 5.689, 18.573], [9.955, 3.926, 19.118], [0.887, 2.378, 18.651], [0.615, 5.708, 20.749], [4.48, 5.736, 17.142], [1.865, 5.712, 22.338], [7.12, 5.714, 22.339], [9.205, 6.943, 15.197], [7.4, 0.56, 18.866], [8.772, 0.81, 15.328], [9.702, 0.465, 21.233], [3.337, 9.216, 20.953], [3.013, 0.465, 22.768], [3.337, 5.716, 20.952], [0.612, 2.212, 20.751], [8.268, 0.463, 22.76], [4.453, 0.465, 21.244], [10.362, 0.476, 18.995], [8.683, 7.604, 17.23], [3.444, 7.547, 17.367], [7.506, 5.815, 14.826], [4.453, 3.966, 21.242], [2.056, 7.419, 19.033], [6.077, 2.254, 18.589], [7.34, 5.546, 16.876], [0.614, 9.209, 20.751], [8.585, 2.213, 20.945], [1.866, 2.214, 22.337], [3.011, 7.464, 22.766], [0.914, 5.826, 18.718], [5.097, 9.004, 17.172], [9.939, 7.512, 19.049], [1.75, 6.444, 16.732], [3.851, 0.411, 16.937], [3.391, 3.823, 17.025], [6.782, 6.186, 13.023], [6.827, 1.61, 15.017], [0.369, 2.283, 14.892], [4.984, 2.276, 16.784], [4.724, 7.439, 19.119]]}, "structure_after_r2SCAN": {"cell_angstrom": [10.5, 10.5, 28.0], "elements": "O O Si O O O O O O O Si O O O Si Si O O Si Si O O Si Si O O Si O Si Si O Si Si Si Si Si O Si Si O Si O Si O O O O O Si O O O O O O Si O O O O O O O Si O O Si O O O O O O Hf Hf Hf O O O Hf O O O O O Hf O O O Hf Hf Hf O O O Hf O O O O O Hf O O O O O O O Hf O O O O Hf O Hf O O Hf Hf O O O Hf O O O O O Hf O Hf Hf Hf Hf O Hf O O O Hf O Hf O O O Tm Tm O Tm Tm O O", "tags": "1010001011010010111101101000001110001111111110101111000010000010000101112211222121112211111212222121121221212212111112122111222222211112111222211111111111", "positions_angstrom": [[8.457, 9.018, 9.997], [10.096, 2.97, 6.156], [1.053, 8.536, 10.648], [10.276, 7.886, 8.279], [8.275, 9.634, 7.635], [0.673, 5.413, 7.397], [8.564, 5.172, 10.334], [6.567, 9.819, 5.491], [1.137, 7.006, 9.944], [10.333, 9.326, 16.94], [7.968, 6.648, 6.505], [6.894, 4.028, 14.146], [10.433, 0.871, 7.7], [6.603, 4.826, 8.497], [6.469, 7.389, 11.935], [10.237, 1.318, 6.145], [4.87, 2.946, 13.14], [10.006, 2.48, 13.089], [8.914, 1.873, 12.134], [2.176, 4.853, 11.127], [8.426, 7.992, 5.649], [3.433, 1.939, 11.264], [6.339, 3.498, 12.689], [3.906, 7.888, 8.055], [3.087, 6.19, 11.36], [9.047, 0.356, 5.521], [1.273, 0.52, 8.531], [5.052, 3.951, 6.675], [8.095, 9.594, 6.023], [8.754, 8.41, 8.587], [6.315, 4.157, 11.2], [3.648, 7.716, 11.144], [3.154, 2.554, 9.793], [2.573, 0.771, 5.991], [4.541, 2.48, 7.126], [5.128, 10.182, 6.156], [2.387, 8.65, 11.563], [3.291, 2.608, 12.766], [8.824, 9.243, 11.54], [7.544, 8.578, 12.255], [6.959, 5.199, 10.069], [4.948, 7.951, 12.084], [5.588, 8.844, 15.348], [2.885, 4.145, 9.861], [2.458, 4.01, 12.493], [2.347, 10.496, 7.427], [7.332, 2.138, 12.638], [4.578, 6.407, 7.906], [9.682, 4.01, 10.148], [0.559, 4.598, 10.81], [6.49, 6.706, 10.446], [9.111, 2.619, 10.721], [7.896, 7.128, 8.074], [5.435, 1.147, 6.838], [3.135, 2.264, 6.33], [9.962, 4.317, 7.118], [8.969, 0.276, 11.942], [4.354, 2.448, 8.732], [2.32, 7.533, 7.816], [6.473, 6.124, 6.148], [8.878, 5.3, 6.395], [1.109, 0.936, 5.31], [4.043, 8.231, 9.634], [0.96, 6.769, 8.291], [9.624, 3.639, 8.565], [4.681, 8.892, 7.041], [5.628, 5.337, 7.298], [1.805, 1.849, 9.245], [3.78, 10.468, 5.232], [10.286, 8.535, 11.678], [2.555, 1.835, 13.952], [1.016, 9.839, 9.644], [6.158, 5.873, 20.606], [7.413, 2.371, 22.187], [8.922, 4.1, 17.306], [9.108, 0.618, 17.175], [8.881, 5.875, 20.792], [6.159, 2.372, 20.605], [6.121, 0.622, 22.562], [0.558, 5.781, 15.38], [6.119, 7.628, 22.561], [5.053, 0.634, 18.791], [6.763, 7.752, 15.173], [1.724, 4.186, 15.422], [0.866, 4.124, 22.553], [9.997, 7.624, 21.08], [10.16, 5.851, 17.181], [7.872, 9.495, 16.97], [7.774, 2.422, 16.916], [6.557, 9.42, 18.572], [1.096, 9.249, 18.498], [7.415, 9.37, 22.187], [7.49, 4.167, 18.739], [3.633, 2.374, 20.801], [6.161, 9.369, 20.603], [9.996, 4.124, 21.079], [0.867, 0.623, 22.554], [10.356, 2.473, 16.976], [8.883, 9.373, 20.793], [4.975, 4.026, 18.885], [9.458, 4.46, 15.196], [4.745, 7.626, 21.091], [2.685, 9.592, 17.392], [8.562, 7.622, 22.61], [3.308, 4.124, 22.613], [7.511, 7.541, 18.527], [6.12, 4.126, 22.562], [2.585, 1.987, 17.266], [8.56, 4.124, 22.605], [2.158, 9.372, 22.187], [2.238, 4.312, 18.429], [0.866, 7.624, 22.554], [5.734, 10.445, 14.974], [4.093, 8.226, 15.219], [6.199, 5.845, 18.424], [10.229, 4.094, 18.967], [1.151, 2.549, 18.505], [0.909, 5.868, 20.597], [4.722, 5.89, 17.01], [2.159, 5.871, 22.186], [7.414, 5.874, 22.186], [9.421, 7.091, 15.052], [7.659, 0.708, 18.742], [8.981, 0.982, 15.233], [9.996, 0.624, 21.081], [3.631, 9.376, 20.801], [3.307, 0.624, 22.616], [3.632, 5.875, 20.8], [0.906, 2.372, 20.599], [8.562, 0.622, 22.608], [4.747, 0.624, 21.092], [10.629, 0.638, 18.852], [8.935, 7.776, 17.073], [3.684, 7.688, 17.224], [7.725, 5.946, 14.707], [4.747, 4.126, 21.09], [2.318, 7.574, 18.885], [6.327, 2.407, 18.452], [7.558, 5.682, 16.73], [0.908, 9.369, 20.599], [8.879, 2.373, 20.793], [2.16, 2.373, 22.185], [3.305, 7.624, 22.614], [1.164, 5.987, 18.554], [5.325, 9.125, 17.017], [10.208, 7.67, 18.893], [1.971, 6.614, 16.582], [4.088, 0.556, 16.713], [3.633, 3.972, 16.848], [6.884, 6.225, 12.936], [6.993, 1.762, 14.969], [0.58, 2.415, 14.818], [5.255, 2.417, 16.603], [4.994, 7.608, 18.973]]}, "notes_on_the_results": {"known_limit": "Where our DFT code holds a lanthanide's 4f shell in the core, it uses pslibrary's PAW files with an added f projector. That projector was set by agreement with VASP, so a repeat in VASP isn't wholly independent. "}, "run_times": ["melt and quench of 2 cells with the learned potential PET-MAD, 64 runs (154 atoms): 1,906 to 5,126 s each on 4 vCPUs (AMD EPYC, Intel Xeon).", "r²SCAN relaxation in our DFT code, 128 runs (154 atoms): 114 to 823 s each on 16 vCPUs (AMD EPYC, Intel Xeon).", "HSE06 single point in our DFT code, 4 runs (154 atoms): 477 to 564 s each on 16 vCPUs (AMD EPYC)."]}